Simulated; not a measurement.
{"formula": "Cs2Mg(SCN)4·2H2O", "space_group": "C2/c", "property": "large polarons", "method": {"name": "r²SCAN+rVV10, by Fröhlich's model and Feynman's solution of it, from the band masses, the Born charges and the vibrations at Γ, with the response to a field in r²SCAN", "program": "dft", "known_error": "In our tests on six simple semiconductors and halides, the electrons' coupling lay within 20% of the value that follows from measurements in five (listed by Devreese, arXiv:cond-mat/0004497) and was half of it in CuCl (whose measured phonon we took from memory), and holes, edges of d or f bands and compounds of Pb, Bi or Po weren't tested."}, "notes": ["Masses are in electron masses, at the polar phonons' energy from each band edge, and α is the Fröhlich coupling. The model leaves out short-range forces, which can trap a carrier whatever its α.", "Here k is in the reciprocal vectors of the cell that is given.", "The remaining notes are on the crystal's structure and ground state.", "The gap in r²SCAN+rVV10 is typically 20 to 30% too narrow, by our tests."], "structure": {"cell": {"a": 15.512, "b": 11.355, "c": 11.187, "beta": 133.22}, "sites": [["Cs", "8f", 0.1472, 0.3679, 0.1597], ["Mg", "4a", 0, 0, 0], ["C", "8f", 0.0973, 0.2413, 0.4668], ["C", "8f", 0.2422, 0.1211, 0.117], ["O", "8f", 0.1078, 0.0525, 0.7471], ["N", "8f", 0.0553, 0.1512, 0.4578], ["N", "8f", 0.1484, 0.0911, 0.0616], ["H", "8f", 0.108, 0.1349, 0.772], ["H", "8f", 0.1119, 0.0067, 0.8238], ["S", "8f", 0.1267, 0.3417, 0.8045], ["S", "8f", 0.1523, 0.3674, 0.4817]], "relaxed_in": "r²SCAN+rVV10", "starting_structure": "a calculated one from the Materials Cloud three-dimensional crystals database, as copied in the data set Massive Atomic Diversity"}, "values": {"electron_frohlich_coupling": 5.14, "electron_polaron_binding_meV": 164, "electron_polaron_mass_m_e": null, "hole_frohlich_coupling": 17.2, "hole_polaron_binding_meV": null, "hole_polaron_mass_m_e": null, "mean_longitudinal_polar_phonon_meV": 31}, "ground_state": {"method": "r²SCAN+rVV10", "program": "dft", "energy_above_hull_meV_per_atom": 99, "magnetic_order": "none"}, "notes_on_the_results": {"notes": ["ε∞ is 2.88 and ε₀ is 5.53, and 1/ε∞ − 1/ε₀, as a mean over directions, is 0.165. The longitudinal polar modes that screen most lie between 10 and 66 meV. One mean stands for them only roughly.", "Electrons, at the zone-boundary point k = (0.5, 0.5, −0.5): the conductivity mass is 1.6, and α uses ⟨√m⟩² = 1.8. Summed over the polar modes, α is 5.14, and with a mean phonon of 29 meV the length √(ħ/2mω) is 8.6 Å. The polaron is bound by 164 meV, and its mass is 9.4. With the band's anisotropy, the coupling adds to the polaron's mass, to first order, as α = 6.39 would in a round band. By direction and band, the masses run from about 0.80 to 9.0 or more, so one mass stands for them only roughly. The polaron's mass counts as no value, since at so strong a coupling it rises steeply with any error in α, and the carrier may trap itself.", "Holes, at the zone-boundary point k = (0, 1, 0): the conductivity mass is 15, and α uses ⟨√m⟩² = 20, over 2 bands. Summed over the polar modes, α is 17.16, and with a mean phonon of 31 meV the length √(ħ/2mω) is 2.5 Å. The polaron is bound by 1050 meV, and its mass is 25000. With the band's anisotropy, the coupling adds to the polaron's mass, to first order, as α = 19.53 would in a round band. The bands' mixing, which is left out, would make the polaron heavier. By direction and band, the masses run from about 4.6 to 90 or more, so one mass stands for them only roughly. The polaron's binding and mass count as no value, since so strongly coupled a carrier may well trap itself and hop, which a large polaron's model doesn't describe. Many carriers would lie further from the edge than the band was followed, so the conductivity mass and the polaron's mass are rough. At the zone-boundary point k = (0.5, 0.5, −0.5) the valence bands are within 0.03 eV of this edge, so these carriers' values are rough.", "Each band within 0.12 eV of an edge is calculated out to 0.4 Å⁻¹ from it, and interpolated smoothly between the calculated directions. The conductivity mass is from the carriers' mean squared speed in those bands, by Boltzmann's weights. Their kT is set to two fifths of the phonons' energy, so that a parabolic band's current would be carried at that energy.", "For the coupling and the range of masses, a band is taken as a parabola in each direction, which understates α and the polaron's mass where it flattens further out. Where it doesn't reach the phonons' energy, the parabola is fitted where it comes nearest to that, and is rough. In the coupling, a split-off band counts by its Boltzmann factor at 300 K, or is left out if it's over 0.04 eV away and flat in some direction. A polaron's mass is the conductivity mass times the factor that Feynman's whole solution gives for the ellipsoid that best fits its band."]}, "run_times": {"this_property": ["r²SCAN+rVV10 finite-difference Γ-point phonons with their ground state (42 atoms, 16 k-points): 14 min on 16 vCPUs (Intel Xeon).", "r²SCAN DFPT permittivity and Born charges with their ground state (42 atoms, 16 k-points, further k-points of its own for the field's response): 47 s on 16 vCPUs (Intel Xeon).", "r²SCAN+rVV10 single point with band energies, 4 runs (42 atoms, 16 k-points): from 22 s (bands at 15 k-points) to 58 s (bands at 105 k-points) on 16 vCPUs (Intel Xeon), summing to 2.5 min.", "Together these used 4.6 vCPU-hours."]}}